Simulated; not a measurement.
{"formula": "Cs3KPo2", "space_group": "P-4m2", "property": "effective masses", "method": {"name": "r²SCAN+rVV10 without spin–orbit coupling or phonons, as the bare bands' conductivity masses, averaged over each edge's carriers at 300 K", "program": "The DFT code and BoltzTraP2 26.3.1", "known_error": "Without spin–orbit coupling, masses in compounds of Tl, Pb, Bi, Po or At can be far off, and in our tests on two lead chalcogenides were about four times the measured ones or more."}, "notes": ["A carrier's mass is the harmonic mean over directions.", "The distance to the next band is the least at one k-point, among the states within 0.1 eV of the edge.", "Spin–orbit coupling on its heavy atoms can change the masses markedly.", "The remaining notes are on the crystal's structure and ground state.", "Nearly all the compounds of Po from which the hull is built are copies of like elements' compounds, so a missing competing phase is likelier than usual.", "Without spin–orbit coupling, the gap in r²SCAN+rVV10 of a compound of Pb, Bi or Po can be far wider than the real one, as it is in PbTe and Bi₂Te₃.", "With spin–orbit coupling a gap in r²SCAN+rVV10 is usually too narrow, so it needn't be nearer the real one than the gap without."], "structure": {"cell": {"a": 6.284, "c": 8.876}, "sites": [["Cs", "1a", 0, 0, 0], ["Cs", "1b", 0.5, 0.5, 0], ["Cs", "1c", 0.5, 0.5, 0.5], ["K", "1d", 0, 0, 0.5], ["Po", "2g", 0, 0.5, 0.261]], "relaxed_in": "r²SCAN+rVV10", "starting_structure": "a guess, made by putting other elements into another crystal's structure, with its cell estimated from like compounds, by learned potentials and a fit to DFT's volumes"}, "values": {"electron_mass_mₑ": 0.3, "electron_masses_by_direction_mₑ": {"in the ab plane": 0.3, "along c": 0.31}, "electron_density_of_states_mass_mₑ": 0.3, "effective_density_of_conduction_states_at_300_K_per_cm3": 4.1e+18, "conduction_bottom_at": "Γ", "distance_to_the_next_conduction_band_eV": 0.82, "hole_mass_mₑ": 2.7, "hole_masses_by_direction_mₑ": {"in the ab plane": 3.9, "along c": 1.6}, "hole_density_of_states_mass_mₑ": 2.6, "effective_density_of_valence_states_at_300_K_per_cm3": 1e+20, "valence_top_at": "M", "distance_to_the_next_valence_band_eV": 0.03}, "ground_state": {"method": "r²SCAN+rVV10", "program": "dft", "energy_above_hull_meV_per_atom": 56, "magnetic_order": "none"}, "run_times": {"this_property": ["r²SCAN+rVV10 single point with band energies, 2 runs (6 atoms, 36 k-points): 27 s (bands at 24 k-points) and 49 s (bands at 39 k-points) on 4 vCPUs (Intel Xeon).", "r²SCAN+rVV10 single point with band energies, 4 runs (6 atoms, 36 k-points): from 24 s (bands at 89 k-points) to 70 s (bands at 320 k-points) on 16 vCPUs (Intel Xeon), summing to 3.1 min.", "BoltzTraP2, band interpolation and Boltzmann transport (6 atoms, 6 bands, 250 irreducible k-points): 9 s on 4 vCPUs (AMD EPYC).", "Together these used 56 vCPU-minutes."]}}